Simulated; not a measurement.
{"formula": "Sm3CuSnS7", "space_group": "P6_3", "property": "electric field gradients and quadrupole couplings", "method": {"name": "r²SCAN", "program": "our DFT code", "known_error": "In our tests on 74 crystals, 83 quadrupole couplings of various elements lay typically 10% from the measured ones, and within 25% four times in five, though small ones can be far off."}, "notes": ["The gradients are for atoms at rest. Vzz is the tensor's principal value of largest size. A coupling is the size of eQVzz/h, for the isotope's tabulated quadrupole moment Q (Stone, IAEA, INDC(NDS)-0833, 2021). A site's number counts its element's sites in the structure's order.", "Spin–orbit coupling is left out, which can move the gradients at and beside Sn. In our tests it moved some heavy elements' by next to nothing, and Bi's in Bi₂Se₃ by over half.", "Any hyperfine field from the 4f moments of Sm is left out.", "The remaining notes are on the crystal's structure and ground state.", "Sm is calculated as trivalent, with its 4f electrons held in the core, so their moment and levels are left out. Its PAW file is pslibrary's, regenerated with an added f projector that was set by agreement with VASP.", "Sm's empty 4f level may really lie below the conduction band, and narrow the gap.", "r²SCAN puts Cu's and Ag's filled d levels too high, so such a compound's gap is typically 0.6 to 1.1 eV too narrow, and can close.", "The ground state's values with spin–orbit coupling are our DFT code's without it, plus the changes that VASP finds in r²SCAN, since our DFT code can't add it with our PAW files that hold 4f electrons in the core."], "structure": {"cell": {"a": 9.921, "c": 6.256}, "sites": [["Sm", "6c", 0.1484, 0.3596, 0], ["Cu", "2a", 0, 0, 0.0981], ["Sn", "2b", "1/3", "2/3", 0.4317], ["S", "2b", "1/3", "2/3", 0.8114], ["S", "6c", 0.0851, 0.5645, 0.2585], ["S", "6c", 0.1103, 0.2574, 0.5715]], "relaxed_in": "r²SCAN", "starting_structure": "a calculated one from the Materials Project"}, "values": {"sites": {"Sm": {"Vzz_1e21_V_per_m2": null}, "Cu": {"Vzz_1e21_V_per_m2": 9.03, "asymmetry": 0.0, "Vzz_axis": "along c", "isotope": "63Cu", "quadrupole_coupling_size_MHz": 48.0, "highest_NQR_line_MHz": 24.0}, "Sn": {"Vzz_1e21_V_per_m2": -2.95, "asymmetry": 0.0}, "S1": {"Vzz_1e21_V_per_m2": 13.5, "asymmetry": 0.0, "isotope": "33S", "quadrupole_coupling_size_MHz": 22.7, "highest_NQR_line_MHz": 11.4}, "S2": {"Vzz_1e21_V_per_m2": 11.7, "asymmetry": 0.1, "isotope": "33S", "quadrupole_coupling_size_MHz": 19.6, "highest_NQR_line_MHz": 9.8}, "S3": {"Vzz_1e21_V_per_m2": 3.21, "asymmetry": 0.48, "isotope": "33S", "quadrupole_coupling_size_MHz": 5.39, "highest_NQR_line_MHz": 2.8}}}, "ground_state": {"method": "r²SCAN", "program": "our DFT code", "energy_above_hull_meV_per_atom": 0, "magnetic_order_without_4f_moments": "none"}, "notes_on_the_results": {"notes": ["In 10²¹ V/m², Vzz comes out as −9.99 (asymmetry 0.49) at Sm. That isn't given as a value, since the 4f electrons are frozen as a round shell, which leaves out their own gradient.", "By Löwdin's projections, Cu's d orbitals hold 9.75 electrons, and dxy + dx²−y² − (dxz + dyz)/2 − dz² is −0.10, with z along the axis of Vzz. These counts move charge from anions to cations, so they compare only between sites with like neighbours, and to about 0.03 electron. A positive imbalance makes Vzz more positive, but uneven p orbitals, which aren't counted, often outweigh it."]}, "run_times": {"this_property": ["Our DFT code, r²SCAN single point with electric field gradients (24 atoms, 96 k-points): 18 s on 16 vCPUs (AMD EPYC).", "Our DFT code, r²SCAN single point (24 atoms, 96 k-points): 23 s on 16 vCPUs (AMD EPYC).", "Together these used 11 vCPU-minutes."]}}